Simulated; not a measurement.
{"material": "amorphous B₅₃Si₄₇ oxynitride with 50% N", "nominal_atomic_percent": {"B": 22.19, "N": 29.06, "O": 29.06, "Si": 19.68}, "how_its_cells_were_made": "The learned potential PET-MAD-S 1.6 cooled 6 melts of about 100 atoms (starting temperature 3800 to 4300 K) at 110 to 120 K/ps, with its pressure corrected to DFT's, to 45% of their starting temperature, and then to 300 K in a few ps. VASP, in r²SCAN+rVV10 without spin, then relaxed each glass's atoms and volume at 0 K. Springs kept the hot anions from pairing. So fast a quench leaves more disorder than a real glass has, and the composition may really crystallise or unmix.", "caution": "Some of these results are doubtful; see the notes after them.", "cells": 6, "density": {"method": "The volume that VASP's r²SCAN+rVV10 gave after the learned potential's quench.", "known_error": "It was 4% from the measured density (root mean square) in 45 oxide glasses and dense films.", "g_per_cm3": 2.35}, "thermal_conductivity": {"method": "Calculated by the harmonic theory of Allen and Feldman, in r²SCAN+rVV10 without spin, by our plane-wave PAW DFT code. That relaxed each cell's atoms again at its volume, to 0.003 eV/Å, and found its force constants by perturbation theory, at 500 eV and Γ. They were interpolated to 4×4×4 wavevectors, with the long-ranged forces of the Born charges. A mode's diffusivity sums its couplings to the others by the heat flux, and we gave that sum's delta function a Gaussian's standard deviation of 1.9 to 2.1 meV, which is four spacings of the lower half of the modes. The modes have Bose–Einstein statistics, and the structure is frozen at every temperature. Anharmonicity, the long free paths of sound waves, any electrons' heat and a film's interfaces are left out.", "known_error": "It usually reads low, and it failed its check on films. For about 55 bulk oxide glasses at room temperature, it gave a median 0.8 of the measured value, and 0.65 to 1.1 for eight in ten. About a quarter of those were measured as diffusivities, which we multiplied by our own heat capacities. For 19 oxide and nitride films the median was 0.8 too, but that range was 0.5 to 1.6, and it predicted the changes between one laboratory's films no better than assuming none. In–Zn and In–Ga–Zn oxides read 0.45 to 0.75, and no oxide of Hf or Zr could be checked. Other temperatures are nearly unchecked, and the cold values can be much lower still, as Si₃N₄'s was at 100 K.", "numerical_tests": "In tests on three to fourteen oxide cells each, other k-points, a higher cutoff or HSE06 moved the value at 300 K by under 2%. Twice the atoms moved Al₂O₃'s by 2%, and SiO₂'s by −1 ± 8%. VASP's force constants, with our own sum, agreed within 3% in two cells.", "cautions": ["Some of these results are doubtful; see the notes after them."], "at_300_k_w_per_m_k": 0.966, "its_standard_error_over_the_cells": 0.03, "by_cell_at_300_k_w_per_m_k": {"1": 1.08, "2": 0.959, "3": 0.936, "4": 0.889, "5": 0.908, "6": 1.02}, "thermal_diffusivity_at_300_k_mm2_per_s": 0.528, "by_temperature_w_per_m_k": {"100 K": 0.394, "150 K": 0.594, "200 K": 0.749, "250 K": 0.87, "300 K": 0.966, "400 K": 1.1, "500 K": 1.2, "600 K": 1.26}, "notes_on_the_results": {"cautions": ["In cell 1, halving or doubling the Gaussian changes the value at 100 K by 11%."]}}, "minimum_thermal_conductivity": {"method": "Cahill and Pohl's formula, for comparison, with the speeds of sound from Voigt's averages of VASP's r²SCAN+rVV10 elastic constants. For those a learned potential proposed how the ions follow a strain.", "known_error": "For about 75 oxides and nitrides, the value at 300 K was a median 1.0 times the measured one, and 0.7 to 1.6 for eight in ten. Such cells' Young's moduli average about a fifth under the measured ones, so the speeds are probably a tenth low.", "longitudinal_and_transverse_speeds_km_per_s": [7.55, 4.4], "at_300_k_w_per_m_k": 1.4, "at_high_temperature_w_per_m_k": 1.8}, "thermodynamics": {"method": "Our harmonic sums over the same r²SCAN+rVV10 modes of our DFT code, at constant volume.", "known_error": "They weren't checked against measurements. They leave out anharmonicity, expansion, the glass transition and the configurational entropy.", "heat_capacity_j_per_g_k": {"100 K": 0.231, "150 K": 0.388, "200 K": 0.533, "250 K": 0.663, "300 K": 0.777, "400 K": 0.96, "500 K": 1.09, "600 K": 1.18}, "vibrational_entropy_at_300_k_j_per_k_and_mole_of_atoms": 10.9, "zero_point_energy_mev_per_atom": 123.0}, "vibrations": {"method": "Our sums over the same harmonic r²SCAN+rVV10 modes and Allen–Feldman diffusivities of our DFT code, with the cells pooled. A participation ratio is 1 where all atoms share a mode's energy equally.", "known_error": "They weren't checked against measurements. In four cells of various glasses, VASP's wavenumbers agreed within about 5 cm⁻¹ (root mean square). So small a cell describes the lowest band poorly, and overstates a localised mode's participation ratio.", "columns": ["per cent of the modes", "their mean diffusivity in mm²/s", "per cent of the conductivity at 300 K", "their mean participation ratio at Γ", "per cent of the infrared intensity at Γ, by the Born charges of every cell"], "by_wavenumber_per_cm": {"0 to 200": [12.1, 0.8, 34.2, 0.38, 0.2], "200 to 400": [20.1, 0.603, 37.5, 0.43, 2.5], "400 to 600": [17.1, 0.39, 15.8, 0.42, 6.9], "600 to 800": [15.6, 0.326, 8.0, 0.33, 8.5], "800 to 1000": [12.3, 0.217, 2.6, 0.25, 18.8], "1000 to 1200": [11.1, 0.193, 1.2, 0.18, 27.7], "1200 to 1400": [7.9, 0.254, 0.6, 0.16, 24.8], "1400 to 1600": [3.2, 0.245, 0.1, 0.09, 7.8], "1600 to 1800": [0.1, 0.044, 0.0, 0.02, 0.5], "1800 to 2000": [0.4, 0.03, 0.0, 0.02, 1.8], "2000 to 2200": [0.1, 0.014, 0.0, 0.02, 0.5]}}, "dielectric_response": {"method": "Perturbation theory in r²SCAN+rVV10 by our DFT code, on a shifted 2×2×2 mesh, with the ions' part from the harmonic modes at Γ. One soft mode can dominate that part in a cell, so these are medians over every cell.", "known_error": "These weren't themselves checked against measurements. In 356 oxide cells both constants were a median 2% above those of a method in VASP, whose static constant erred by about 25% against measured oxides. That one was 1.6 to 1.8 times too high for five of nine films with much La or Zr, and only 0.4 to 0.6 of the four highest measured constants, those of Nb₂O₅, SrTa₂O₆, LaLuO₃ and a bismuth borate.", "electronic_dielectric_constant": 2.92, "static_dielectric_constant": 5.32, "mean_born_charges_e": {"B": 2.1, "N": -2.05, "O": -1.77, "Si": 3.28}}, "notes_on_the_results": {"caution": ["In these cells, as last relaxed in r²SCAN+rVV10 by our DFT code, boron has only two neighbours within 2 Å at 10 of 133 sites. The learned potential's fast quench often leaves such atoms, which a real glass needn't have. In r²SCAN+rVV10, cells with them typically have a harmonic mode at 1,800 to 2,100 cm⁻¹, which cells without them lack."]}, "run_times": ["r²SCAN+rVV10 relaxation, perturbation theory with a field and Allen–Feldman sums in our DFT code, 6 runs (98 to 103 atoms): 264 to 386 s each on 16 vCPUs (AMD EPYC)."]}